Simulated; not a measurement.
{"title": "Sb dissolved in NbSi₂", "series": ["Guests in NbSi₂, between the sites", "Guests in NbSi₂, on the Nb site", "Guests in NbSi₂, on the Si site", "Sb in silicides, between the sites", "Sb in silicides, on a metal's site", "Sb in silicides, on a non-metal's site"], "method": "Plane-wave PAW DFT in our DFT code, in a neutral periodic cell of the ideal crystal, of fixed size, at 0 K, with no zero-point energy or spin–orbit coupling. The learned potential PET-OMat-S 1.0 proposed starting structures, and gives none of the values. r²SCAN relaxed them with quicker settings: a 2×2×2 k-mesh, a smearing of 0.2 eV, coarser grids, larger cores for a host's late metals, and plane waves that fade out around 390 eV. r²SCAN's energies are single points at those structures, on a 5×5×5 mesh (interpolated from a coarser one) with that cutoff at 390 eV and a search for lower electronic and magnetic states, and are extrapolated from a smearing of 0.1 eV to none. PBEsol, RPBE and optB86b-vdW gave single points on the coarse mesh, with spin only where r²SCAN has moments and with those structures stretched to each one's own lattice, and take r²SCAN's correction for the mesh.", "definitions": "A solution energy is that of putting one guest atom in the crystal, and is positive where that costs energy. The guest comes from rhombohedral Sb. A removed host atom goes to a reservoir at either of two limits. Each is where the host meets that pure element (body-centred cubic Nb; diamond-cubic Si) or, if that comes first, where the other element's vacancies cost nothing. Each method has its own limits, which are named as in r²SCAN. These are outer bounds, which ignore antisites, the host's other compounds and any that the guest would form. A relaxation volume is by how much the defect would swell the crystal at a fixed shape (which the bulk modulus also assumes), from the cell's pressure. The strain energy is roughly what that swelling would take off the solution energy, and hasn't been taken off. A route's highest saddle includes the making of any vacancy, and so is its activation energy in equilibrium, along its easiest direction. Routes and sites that aren't listed aren't compared, and may be lower.", "known_errors": "These solution energies haven't been checked against measurements. Interstitials' barriers in compounds haven't been checked against measurements. In compounds, activation energies were on average 51% off the measured ones, and 9 of 10 were too high. That misses our mark for the values. In tests, a final mesh 1.6 times as dense moved 9 solution energies by 0.03 eV on average (0.9% of their size, and 0.06 eV at most). Cells of twice the size moved 15 solution energies by 0.05 eV on average (1.4% of their size, and 0.19 eV at most). VASP in our DFT code's place moved 9 solution energies by 0.01 eV on average (0.3% of their size, and 0.03 eV at most).", "host": {"name": "NbSi₂", "structure": "CrSi₂ type", "space_group": "P6_222 (180)", "r²SCAN lattice constants, Å": [4.795, 4.795, 6.582], "r²SCAN bulk modulus, GPa": 185, "supercell": "162 sites, at least 13.16 Å from their images", "formation energy, eV per atom": {"r²SCAN": -0.54, "PBEsol": -0.66, "RPBE": -0.53, "optB86b-vdW": -0.53}, "r²SCAN mean Bader charges, e": {"Nb": 0.9, "Si": -0.45}, "r²SCAN chemical potentials, in eV from the pure elements'": {"Nb-rich": {"Nb": 0.0, "Si": -0.8}, "Si-rich": {"Nb": -1.61, "Si": 0.0}}}, "sites": {"on the Nb site": {"solution energy, eV": {"against pure Nb": {"r²SCAN": 6.25, "PBEsol": 5.58, "RPBE": 5.59, "optB86b-vdW": 5.56}, "Nb-rich": {"r²SCAN": 6.25, "PBEsol": 5.58, "RPBE": 5.59, "optB86b-vdW": 5.56}, "Si-rich": {"r²SCAN": 4.65, "PBEsol": 3.6, "RPBE": 4.02, "optB86b-vdW": 3.96}}, "agreement": "r²SCAN, PBEsol, RPBE and optB86b-vdW put its value against pure Nb from 5.56 to 6.25 eV, a spread of 11% of r²SCAN's value.", "in r²SCAN": {"guest's nearest atoms' distances, Å": {"Si": [2.72, 2.72, 2.73, 2.73, 2.91, 2.91, 2.93, 2.93, 2.99, 3.03], "Nb": [3.23, 3.23, 3.27, 3.27]}, "guest's Bader charge, e": 0.14, "guest's Bader volume, Å³": 19.2, "guest's moment, μB": 0.0, "relaxation volume, Å³": 11.3, "those distances in the perfect crystal, Å": {"Si": [2.61, 2.61, 2.61, 2.61, 2.74, 2.74, 2.74, 2.74, 2.84, 2.84], "Nb": [3.25, 3.25, 3.25, 3.25]}, "guest's distance from the site, Å": 0.03, "largest move of a host atom, Å": 0.21, "strain energy of the fixed cell, eV": 0.03, "atoms around the guest (x y z from it, Å)": "Si 1.26 -0.65 -2.33; Si -1.26 -0.65 2.33; Si -1.25 0.71 -2.32; Si 1.25 0.71 2.32; Si -2.53 -1.43 -0.06; Si 2.53 -1.43 0.06; Si -2.53 1.48 0.06; Si 2.53 1.49 -0.06; Si 0.00 -2.99 0.00; Si 0.00 3.03 0.00; Nb 1.17 -2.05 2.21; Nb -1.18 -2.05 -2.20; Nb 1.17 2.10 -2.21; Nb -1.18 2.10 2.21"}}, "on the Si site": {"solution energy, eV": {"against pure Si": {"r²SCAN": 1.51, "PBEsol": 1.51, "RPBE": 1.55, "optB86b-vdW": 1.45}, "Nb-rich": {"r²SCAN": 0.71, "PBEsol": 0.52, "RPBE": 0.76, "optB86b-vdW": 0.65}, "Si-rich": {"r²SCAN": 1.51, "PBEsol": 1.51, "RPBE": 1.55, "optB86b-vdW": 1.45}}, "agreement": "r²SCAN, PBEsol, RPBE and optB86b-vdW put its value against pure Si from 1.45 to 1.55 eV, a spread of 7% of r²SCAN's value.", "in r²SCAN": {"guest's nearest atoms' distances, Å": {"Nb": [2.69, 2.69, 2.79, 2.79, 2.86], "Si": [2.7, 2.7, 2.77, 2.91, 2.91, 3.19, 3.19, 3.34, 3.34]}, "guest's Bader charge, e": -0.4, "guest's Bader volume, Å³": 19.0, "guest's moment, μB": 0.0, "relaxation volume, Å³": 9.1, "those distances in the perfect crystal, Å": {"Si": [2.56, 2.56, 2.63, 2.84, 2.84, 3.16, 3.16], "Nb": [2.61, 2.61, 2.74, 2.74, 2.84]}, "guest's distance from the site, Å": 0.02, "largest move of a host atom, Å": 0.14, "strain energy of the fixed cell, eV": 0.02, "atoms around the guest (x y z from it, Å)": "Nb 0.04 1.45 -2.26; Nb 1.28 -0.69 2.26; Si -1.24 0.69 2.30; Si -0.02 -1.42 -2.30; Si -2.40 -1.39 0.00; Nb 0.03 -2.79 0.00; Nb -2.40 1.42 0.00; Nb 2.48 1.43 0.00; Si 2.57 -1.35 0.02; Si 0.12 2.90 -0.02; Si -1.16 -2.00 2.20; Si -2.31 -0.01 -2.20; Si 1.25 2.18 2.20; Si 2.52 -0.01 -2.20"}}, "added, as an interstitial": {"solution energy, eV": {"r²SCAN": 4.49, "PBEsol": 4.45, "RPBE": 4.49, "optB86b-vdW": 4.4}, "agreement": "r²SCAN, PBEsol, RPBE and optB86b-vdW put it from 4.40 to 4.49 eV, a spread of 2% of r²SCAN's value.", "in r²SCAN": {"form": "The guest is on a site of Si, 0.07 Å from its centre. Empty or shared site: Si (2.8 Å from the guest). An atom of Si (3.0 Å from the guest) lies off the sites, 2.26 Å from an atom of Si. An atom of Si (3.7 Å from the guest) lies off the sites, 2.24 Å from an atom of Si.", "guest's nearest atoms' distances, Å": {"Nb": [2.7, 2.71, 2.81, 2.82, 2.87], "Si": [2.71, 2.72, 2.8, 2.92, 3.04, 3.22, 3.22, 3.36, 3.41]}, "guest's moment, μB": 0.0, "relaxation volume, Å³": 26.3, "atoms around the guest (x y z from it, Å)": "Nb -1.21 0.68 2.31; Si 0.07 1.43 -2.29; Nb 0.05 -1.50 -2.25; Si 1.28 -0.69 2.30; Si 2.44 1.37 0.01; Nb 0.06 2.81 0.02; Nb 2.44 -1.42 0.02; Nb -2.45 -1.49 0.03; Si -0.06 -2.92 0.00; Si -2.29 1.95 0.39; Si 1.22 1.98 2.22; Si 2.36 0.00 -2.19; Si -1.20 -2.21 2.22; Si -2.26 -0.51 -2.50", "strain energy of the fixed cell, eV": 0.17}}}, "compared": {"Nb-rich": {"lowest of these sites": {"r²SCAN": "Si site", "PBEsol": "Si site", "RPBE": "Si site", "optB86b-vdW": "Si site"}, "each route's highest saddle over the guest on its lowest site, eV": {"as an interstitial": {"r²SCAN": 6.22, "PBEsol": 6.3, "RPBE": 6.0, "optB86b-vdW": 6.07}, "by Si vacancies": {"r²SCAN": 2.15, "PBEsol": 2.34, "RPBE": 2.01, "optB86b-vdW": 2.1}}, "lowest of these routes": {"r²SCAN": "by Si vacancies", "PBEsol": "by Si vacancies", "RPBE": "by Si vacancies", "optB86b-vdW": "by Si vacancies"}}, "Si-rich": {"lowest of these sites": {"r²SCAN": "Si site", "PBEsol": "Si site", "RPBE": "Si site", "optB86b-vdW": "Si site"}, "each route's highest saddle over the guest on its lowest site, eV": {"as an interstitial": {"r²SCAN": 5.42, "PBEsol": 5.31, "RPBE": 5.21, "optB86b-vdW": 5.27}, "by Si vacancies": {"r²SCAN": 2.95, "PBEsol": 3.33, "RPBE": 2.8, "optB86b-vdW": 2.9}}, "lowest of these routes": {"r²SCAN": "by Si vacancies", "PBEsol": "by Si vacancies", "RPBE": "by Si vacancies", "optB86b-vdW": "by Si vacancies"}}}, "run_times": ["r²SCAN relaxation of the perfect supercell, in our DFT code (162 atoms): 75 s on 16 vCPUs (AMD EPYC).", "r²SCAN single points at the full cutoff, on the fine mesh with a search for lower electronic states, and on the coarse mesh, in our DFT code, 6 runs (162 to 163 atoms): 32 to 44 s each on one H100.", "single points in PBEsol, RPBE, optB86b-vdW, in our DFT code, 4 runs (162 to 163 atoms): 10 to 20 s each on one H100.", "relaxations of a reference crystal or molecule in each functional, in our DFT code, 8 runs (1 to 9 atoms): 5 to 56 s each on 8 vCPUs (AMD EPYC).", "a search for single sites' forms with the learned potential PET-OMat-S 1.0, which only proposes structures, 2 runs (162 atoms): 58 to 74 s each on 4 vCPUs (Intel Xeon).", "r²SCAN relaxations of one site, in our DFT code, 2 runs (162 atoms): 164 to 183 s each on 8 vCPUs (AMD EPYC 9755).", "a search for forms and paths with the learned potential PET-OMat-S 1.0, which only proposes structures, 2 runs (163 atoms): 1,548 to 2,513 s each on 8 vCPUs (AMD EPYC, Intel Xeon).", "a stretch of the search for the lowest path, which is many r²SCAN relaxations and elastic bands, in our DFT code, 2 runs (163 atoms): 752 to 1,062 s each on one H100."]}